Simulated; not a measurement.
{"formula": "CrCo2Os", "space_group": "Cmcm", "property": "Bader charges", "method": {"name": "r²SCAN, with Bader's analysis of the density", "program": "our DFT code", "known_error": "In our tests on over 100 crystals, our DFT code's and VASP's mean charges of an element differed by 0.01 e in the median, and by about 0.3 e at most, in perchlorates, where our DFT code's match a calculation with all the electrons."}, "notes": ["A Bader charge is not an oxidation state: in a salt it's usually smaller, and in an alloy it also counts how the atoms share the space.", "Our own script averages the atoms' charges, and gives any maximum of the density on a bond between two like atoms of a non-metal or metalloid to those atoms.", "Electrons between the atoms, as in an electride, count as an atom's unless the density has a maximum there.", "The values leave out spin–orbit coupling.", "The remaining notes are on the crystal's structure and ground state.", "r²SCAN puts the magnetic metals Cr, Fe and Co too low in energy beside many of their compounds, so one that has been made can seem unstable, most of all where that element is among its competing phases.", "r²SCAN can give a metal moments that are too large, or that the real one lacks, and can choose the wrong order."], "values": {"mean_charges_e": {"Cr": 0.84, "Co": -0.07, "Os": -0.7}, "mean_basin_volumes_Å3": {"Cr": 9.4, "Co": 10.8, "Os": 16.7}}, "structure": {"cell": {"a": 5.165, "b": 8.951, "c": 4.126}, "sites": [["Cr", "4c", 0, 0.1659, 0.25], ["Co", "8g", 0.2513, 0.9206, 0.25], ["Os", "4c", 0, 0.6654, 0.25]], "relaxed_in": "r²SCAN", "starting_structure": "a calculated one from the Open Quantum Materials Database"}, "ground_state": {"method": "r²SCAN", "program": "our DFT code", "energy_above_hull_meV_per_atom": 112, "magnetic_order": "ferrimagnetic"}, "run_times": {"this_property": ["Our DFT code, r²SCAN single point with Bader charges (8 atoms, 1,000 k-points, spin-polarised): 45 s on 16 vCPUs (Intel Xeon)."]}}